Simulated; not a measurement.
{"formula": "BaTi8O16", "space_group": "P-1", "property": "surface energy and band edges", "of": {"face": "(0 0 1)", "terminations": ["Ba, with 2 O at 0.37 Å beneath it as cut", "2 O, with 2 Ti at 0.93 Å beneath it as cut"]}, "method": {"name": "r²SCAN+U (U = 1.4 eV on Ti) on a slab", "program": "dft"}, "notes": ["The cut breaks 11.8 Ba–O (2.89 to 3.18 Å) and 9.5 Ti–O (1.97 Å) bonds per nm², for the two new faces together.", "The slab's two sides differ, so its energy and stress are their means, and any pair of numbers is in the order of the terminations.", "In the slab, the orbitals that have a U started from the crystal's own filling. The free atoms were slightly shaken. The outer ions' other fillings weren't searched, and one may lie lower.", "The slab is bare and stoichiometric. A learned potential (PET-OMat) chose its cut and starting positions, from which r²SCAN+U relaxed it, with its middle held.", "The remaining notes are on the crystal's structure and ground state.", "r²SCAN+U can choose the wrong magnetic order, or give one to a crystal that really has none.", "A U can give moments to a compound with one d electron that really has none, as it does the metal SrVO₃, and VO₂, whose ions really pair."], "caution": "Some of these results are doubtful; see the notes after them.", "values": {"mean_surface_energy_J_per_m2": null, "ionisation_energy_eV": null, "electron_affinity_eV": null}, "structure": {"cell": {"a": 5.961, "b": 7.241, "c": 7.427, "alpha": 89.74, "beta": 78.45, "gamma": 78.26}, "sites": [["Ba", "1a", 0, 0, 0], ["Ti", "2i", 0.0716, 0.5082, 0.1797], ["Ti", "2i", 0.17, 0.808, 0.5109], ["Ti", "2i", 0.3415, 0.1812, 0.4618], ["Ti", "2i", 0.4178, 0.4886, 0.8203], ["O", "2i", 0.0258, 0.2996, 0.6168], ["O", "2i", 0.1482, 0.0382, 0.3587], ["O", "2i", 0.1517, 0.6478, 0.7161], ["O", "2i", 0.1612, 0.3508, 0.9505], ["O", "2i", 0.3135, 0.6408, 0.0531], ["O", "2i", 0.3288, 0.3662, 0.2882], ["O", "2i", 0.3478, 0.9585, 0.6391], ["O", "2i", 0.4812, 0.6964, 0.3904]], "relaxed_in": "r²SCAN+U (U = 1.4 eV on Ti)", "starting_structure": "a calculated one from the Alexandria database", "slab": {"atoms": 100, "thickness_A": 14.5, "surface_cell": {"a": 7.24, "b": 11.92, "gamma": 101.7}}}, "ground_state": {"method": "r²SCAN+U", "program": "dft", "energy_above_hull_meV_per_atom": 3, "magnetic_order": "antiferromagnetic"}, "notes_on_the_results": {"notes": ["The slab, or the cell that it's set against, may not have kept the crystal's state of spins and orbitals. So its figures are unreliable, and none is given as a value."], "on_the_method": {"known_error": "None applies, since it gives no value."}}, "run_times": {"this_property": ["The learned potential PET-OMat, first guess at the structure, which DFT may not use (50 atoms): 58 s on 4 vCPUs (AMD EPYC).", "The learned potential PET-OMat, screening and relaxations of candidate slabs, 7 runs: from 8 s (at most 96 atoms) to 19 min (at most 200 atoms, 14 faces) on 16 vCPUs, summing to 37 min.", "r²SCAN+U relaxation in a fixed cell, 2 runs (spin-polarised, cell with vacuum): 17 min (100 atoms, 8 k-points, 27 steps) and 57 min (200 atoms, 4 k-points, 20 steps) on 32 vCPUs.", "r²SCAN+U relaxation in a fixed cell, 8 runs (spin-polarised): from 4.5 min (50 atoms, 60 k-points, 8 steps) to 19 min (100 atoms, 8 k-points, cell with vacuum, 11 steps) on 16 vCPUs (AMD EPYC), summing to 83 min.", "r²SCAN+U single point, 14 runs (spin-polarised): from 35 s (50 atoms, 60 k-points) to 38 min (150 atoms, 12 k-points, cell with vacuum) on 16 vCPUs (AMD EPYC), summing to 2.0 h.", "r²SCAN+U single point with band energies, 4 runs (spin-polarised): from 18 s (50 atoms, 18 k-points, bands at 1 k-point) to 14 min (150 atoms, 12 k-points, bands at 17 k-points, cell with vacuum) on 16 vCPUs (AMD EPYC), summing to 27 min.", "HSE06 single point with band energies (50 atoms, 18 k-points, bands at 3 k-points, spin-polarised): 2.4 min on 32 vCPUs (AMD EPYC).", "HSE06 single point, with its SCF unconverged (100 atoms, 6 k-points, spin-polarised, cell with vacuum): 24 min on 32 vCPUs (AMD EPYC).", "HSE06 single point, unfinished (100 atoms, 6 k-points, spin-polarised, cell with vacuum): 20 h on 32 vCPUs (AMD EPYC).", "HSE06 single point (100 atoms, 6 k-points, spin-polarised, cell with vacuum): 5.3 h on 32 vCPUs (Intel Xeon).", "Together these used 934 vCPU-hours.", "These runs were for 5 cuts of its faces together."]}}